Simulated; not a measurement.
{"formula": "Sr2AuAs", "space_group": "Fm-3m", "property": "refractive index and optical absorption", "method": {"name": "r²SCAN+rVV10 by independent particles, moved to HSE06's gap, without excitons, local fields, phonons or spin–orbit coupling", "program": "dft", "known_error": "In our tests on 54 crystals with direct gaps over 1.2 eV, it missed the refractive index measured below the gap by 3% on average, while Abbe numbers were about a quarter too high, and absorption near the edge was often only half the measured."}, "notes": ["If p, d or f levels of Au form a band edge, spin–orbit coupling mixes them, which can brighten a weak or forbidden transition, though not one that parity forbids."], "caution": "Some of these results are doubtful; see the notes after them.", "structure": {"cell": {"a": 7.561}, "sites": [["Sr", "8c", 0.25, 0.25, 0.25], ["Au", "4a", 0, 0, 0], ["As", "4b", 0.5, 0.5, 0.5]], "relaxed_in": "r²SCAN+rVV10", "starting_structure": "a calculated one from the Materials Project"}, "values": {"refractive_index_at_long_wavelengths": 4.39, "electronic_permittivity": 19.3, "refractive_index_at_589_nm": 3.06, "abbe_number": null, "onset_of_direct_absorption_at_1_per_μm_eV": 1.12, "onset_above_band_gap_eV": 0.34, "onset_of_direct_absorption_at_10_per_μm_eV": 1.16, "direct_absorption_at_589_nm_per_μm": 36, "efficiency_of_an_ideal_solar_cell_0.5_μm_thick_by_direct_absorption_percent": 19.9}, "ground_state": {"method": "r²SCAN+rVV10", "program": "dft", "energy_above_hull_meV_per_atom": 37, "magnetic_order": "none"}, "notes_on_the_results": {"notes": ["Every transition is moved down by 0.03 eV, which makes the least direct gap 1.11 eV, as in HSE06. The band gap in HSE06 is 0.78 eV, and without phonons nothing is absorbed between the two.", "The transition across r²SCAN+rVV10's least direct gap, at L, is weak: its Kane energy 2|p|²/m is 0.08 eV, as a mean over polarisations. The first transition at that point whose mean Kane energy is 1 eV or more lies 0.05 eV higher. But absorption is strong just above that gap, so the transition across the least direct gap doesn't describe the edge.", "Up to 8 eV, the mean ε₂, smoothed, has peaks of 40 at 1.3 eV, 20 at 2.5 eV and 7.9 at 6.5 eV.", "Light of 589 nm lies above the direct gap, so the index there is the real part of a complex one, which we haven't tested and which can change fast with the wavelength. The index rises by 0.4253 from 656 to 486 nm, for an Abbe number of 4.9, which doesn't count, since the crystal absorbs at or near those wavelengths.", "Sunlight (AM1.5G) offers 55.8 mA/cm² above the band gap of 0.78 eV, of which a film 500 nm thick on a mirror, with no reflection at its front, absorbs 43.9 by direct transitions. With only the radiative loss of a perfect absorber with that gap, a film's efficiency would be 19.9%.", "Spin–orbit coupling, which is left out, narrows the least direct gap by 0.29 eV, and may move the onsets by as much. A solar cell's efficiency could be far from this one.", "The onsets share the error of HSE06's gap. In our tests on 27 semiconductors to which it gave under 1 eV, HSE06 missed the measured gap by 0.2 eV on average.", "The remaining notes are on the crystal's structure and ground state.", "At its size, the gap in r²SCAN+rVV10 is typically 20 to 40% too narrow, by our tests, and can be under half the real one."]}, "run_times": {"this_property": ["HSE06 single point with band energies (4 atoms, 5×5×5 k-mesh, bands at 3 k-points): 14 s on 16 vCPUs (AMD EPYC).", "r²SCAN+rVV10 single point with independent-particle optics, 2 runs (4 atoms, 7×7×7 k-mesh): 10 s (1 k-point for the optics, 17 empty bands) and 33 s (31 empty bands) on 4 vCPUs (AMD EPYC).", "Together these used 6.6 vCPU-minutes."]}}